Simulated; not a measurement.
{"formula": "TlNi3O6", "space_group": "C2/m", "property": "a calculation that gave no result", "of": {"calculation": "magnetocrystalline anisotropy", "settings": {"functional": "r2SCAN", "self-consistent": false}}, "method": {"name": "magnetocrystalline anisotropy, for the crystal as relaxed in r²SCAN+U (U = 2.4 eV on Ni)", "program": "dft"}, "notes": ["The remaining notes are on the crystal's structure and ground state.", "In our tests on oxides, the gap in r²SCAN with a U missed measured ones by 0.5 eV on average, and was about as often too wide as too narrow.", "r²SCAN+U can choose the wrong magnetic order, or give one to a crystal that really has none."], "caution": "The crystal's structure or ground state is in some doubt; see the notes after the results.", "structure": {"cell": {"a": 4.965, "b": 8.728, "c": 5.62, "beta": 104.97}, "sites": [["Tl", "2a", 0, 0, 0], ["Ni", "2d", 0, 0.5, 0.5], ["Ni", "4h", 0, 0.1641, 0.5], ["O", "4i", 0.2072, 0, 0.708], ["O", "8j", 0.2298, 0.3429, 0.676]], "relaxed_in": "r²SCAN+U (U = 2.4 eV on Ni)", "starting_structure": "a calculated one, made by putting other elements into a structure from the Materials Project or the Crystallography Open Database and relaxing it with the learned potential PET-OMat"}, "ground_state": {"method": "r²SCAN+U", "program": "dft", "energy_above_hull_meV_per_atom": 79, "magnetic_order": "ferromagnetic", "kind_of_order_is_decided_in_this_method": false}, "notes_on_the_results": {"notes": ["The anisotropy is not settled, since second variation couldn't be solved, and self-consistent runs alone aren't made for an order of so low a symmetry. The finest k-mesh has 180 points, with a smearing of 0.05 eV.", "The remaining notes are on the crystal's structure and ground state.", "The magnetic order is undecided, since the lowest states are too close to rank with confidence.", "The gap depends on the order: in r²SCAN+U and on the same k-points, another state, with opposed spins and no net moment, has a gap that is 0.20 eV wider."]}, "run_times": {"this_calculation": ["r²SCAN single point with force-theorem magnetic anisotropy, stopped by an error (10 atoms, 180 k-points, spin-polarised): 31 s on 16 vCPUs (Intel Xeon).", "r²SCAN single point (10 atoms, 180 k-points, spin-polarised): 42 s on 4 vCPUs (Intel Xeon).", "pymatgen, Ewald sums of magnetic dipoles: 2 s on 4 vCPUs (Intel Xeon).", "Together these used 11 vCPU-minutes."]}}